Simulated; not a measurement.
{"formula": "CdP4", "space_group": "P2_1/c", "property": "the gap and the moments in a hybrid functional", "method": {"name": "a hybrid functional, starting from the crystal as relaxed in r²SCAN", "program": "dft", "settings": {"hybrid": "PBE0"}, "run_in": "PBE0", "as_run": ["The DFT code calculated the crystal as relaxed in r²SCAN, with no atom moved, in PBE0, which has 25% exact exchange at every range, with the rest of exchange and correlation from PBE."], "in_general": "Bands and any moments are made self-consistent in the hybrid from the ground state's magnetic order, with atoms held and without spin–orbit coupling. The less a crystal screens, the more exact exchange it needs. In our tests against 125 nonmagnetic solids' measured gaps, HSE06 was mostly nearer where PBE0 gave under 5 eV, which averaged 0.5 too wide. PBE0 was nearer above. Beyond 6.5 eV both fell short. The DFT code gives the levels and the moments, and our own scripts find the band edges among them."}, "notes": ["The DFT code calculated the crystal as relaxed in r²SCAN, with no atom moved, in PBE0, which has 25% exact exchange at every range, with the rest of exchange and correlation from PBE."], "values": {"band_gap_by_PBE0_in_eV": 1.67}, "structure": {"cell": {"a": 5.29, "b": 5.176, "c": 7.662, "beta": 99.48}, "sites": [["Cd", "2a", 0, 0, 0], ["P", "4e", 0.2622, 0.2104, 0.7517], ["P", "4e", 0.3995, 0.602, 0.1002]], "relaxed_in": "r²SCAN", "starting_structure": "a measured one from the Crystallography Open Database"}, "notes_on_the_results": {"notes": ["Band gap (PBE0): 1.67 eV, indirect, from Γ to a point near k = (0.11, 0, −0.21). At their nearest, the two edges' k-points lie 0.20 Å⁻¹ apart. The least direct gap is 1.84 eV, at a point near k = (0.05, 0, −0.02). r²SCAN's own gap is 0.62 eV, and its least direct gap is 0.81 eV. Here k is in the reciprocal axes of the conventional cell."]}, "run_times": {"this_calculation": ["PBE0 single point (10 atoms, 72 k-points): 34 s on 16 vCPUs (AMD EPYC).", "PBE0 single point with band energies (10 atoms, 72 k-points, bands at 6 k-points): 2.4 min on 16 vCPUs (Intel Xeon).", "Together these used 47 vCPU-minutes."]}}